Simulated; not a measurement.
{"formula": "CrPt2Sn4", "space_group": "R-3m", "property": "Bader charges", "method": {"name": "r²SCAN, with Bader's analysis of the density", "program": "our DFT code", "known_error": "In our tests on over 100 crystals, our DFT code's and VASP's mean charges of an element differed by 0.01 e in the median, and by about 0.3 e at most, in perchlorates, where our DFT code's match a calculation with all the electrons."}, "notes": ["Sites are numbered by element in the order of the structure's list, and are given only where an element's atoms differ by 0.05 e or more.", "A Bader charge is not an oxidation state: in a salt it's usually smaller, and in an alloy it also counts how the atoms share the space.", "Our own script averages the atoms' charges, and gives any maximum of the density on a bond between two like atoms of a non-metal or metalloid to those atoms.", "Electrons between the atoms, as in an electride, count as an atom's unless the density has a maximum there.", "The values leave out spin–orbit coupling.", "The remaining notes are on the crystal's structure and ground state.", "r²SCAN puts the magnetic metals Cr, Fe and Co too low in energy beside many of their compounds, so one that has been made can seem unstable, most of all where that element is among its competing phases.", "r²SCAN can give a metal moments that are too large, or that the real one lacks, and can choose the wrong order."], "values": {"mean_charges_e": {"Cr": 0.7, "Pt": -1.35, "Sn": 0.5}, "charges_of_unlike_sites_e": {"Sn1": 0.72, "Sn2": 0.27}, "mean_basin_volumes_Å3": {"Cr": 14.2, "Pt": 24.3, "Sn": 22.2}}, "structure": {"cell": {"a": 4.348, "c": 27.771}, "sites": [["Cr", "3a", 0, 0, 0], ["Pt", "6c", 0, 0, 0.0974], ["Sn", "6c", 0, 0, 0.2008], ["Sn", "6c", 0, 0, 0.3848]], "relaxed_in": "r²SCAN", "starting_structure": "a calculated one from the Alexandria database"}, "ground_state": {"method": "r²SCAN", "program": "our DFT code", "energy_above_hull_meV_per_atom": 20, "magnetic_order": "ferromagnetic"}, "run_times": {"this_property": ["Our DFT code, r²SCAN single point with Bader charges (7 atoms, 784 k-points, spin-polarised): 21 s on 16 vCPUs (Intel Xeon)."]}}